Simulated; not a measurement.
{"formula": "AgCuPtO4", "space_group": "Imma", "property": "orbital make-up of the electronic states", "method": {"name": "r²SCAN+U (U = 3 eV on Cu), with Löwdin's projections of the states", "program": "our DFT code", "known_error": "In our tests on eleven compounds of Cr to Ni, VASP's U, which acts on other orbitals than our DFT code's, gave the d states 1 to 9 points more of the valence edge, in one made the lowest empty state another band's, and moved the d states' centre up by up to 0.4 eV and the anion's p down by up to 0.6 in the five where those were compared, while another choice of orbitals often changes a share by 10 to 60% of itself."}, "notes": ["Our DFT code projects the states on free atoms' orbitals, made orthogonal by Löwdin's method, and our own script averages over energy, so counts and shares are approximate.", "A shell's centre is the mean energy of the middle 80% of its filled states, over all its element's atoms, and its marks are the means around their 10% and 90% points. Its count includes its share of the bonds, so a formally empty shell has one too.", "What a shell has below the lowest energy that is counted, as in the 2s bands of N, O and F, is left out, so its count can be short.", "Energies are from the Fermi level, and states are counted down to −12 eV. A shell may have gaps between its marks, so its centre is a mean and needn't be a level. Weight in a distant band can pull a mark far out, and the centre too.", "The U lowers the filled states of the shell that it acts on and raises the empty ones, so these figures depend on its size.", "Densities of states are of both spins, and are converged to about 5%, except beside narrow peaks and in dips. Those at the Fermi level are averaged over about 0.1 eV, so beside a steep edge they take in its tail.", "The rest of the states lies in shells that aren't named, such as most elements' outer s, or in no orbital, as between the atoms. Most metals' empty p shells aren't projected on, so their neighbours' counts and shares take in part of that weight.", "These states are calculated without spin–orbit coupling, which would split Pt 5d.", "The remaining notes are on the crystal's structure and ground state.", "r²SCAN+U can choose the wrong magnetic order, or give one to a crystal that really has none."], "caution": "The crystal's structure or ground state is in some doubt; see the notes after the results.", "values": {"filled_shells": {"Ag 4d": {"electrons_per_atom": 9.7, "centre_eV": -2.44, "lower_mark_eV": -4.6, "upper_mark_eV": -0.8}, "Cu 3d": {"electrons_per_atom": 9.2, "centre_eV": -3.83, "lower_mark_eV": -6.2, "upper_mark_eV": -2.1}, "Pt 5d": {"electrons_per_atom": 7.5, "centre_eV": -4.18, "lower_mark_eV": -7.1, "upper_mark_eV": -0.9}, "O 2p": {"electrons_per_atom": 4.9, "centre_eV": -4.01, "lower_mark_eV": -6.9, "upper_mark_eV": -0.8}}, "states_at_the_fermi_level_per_eV_per_atom": 0.3, "mean_states_per_eV_per_atom_in_ranges_from_the_fermi_level": {"−1.5 to 0 eV": 0.79, "−0.3 to 0 eV": 0.45, "0 to 0.3 eV": 0.31, "0 to 1.5 eV": 0.14}, "shares_at_the_fermi_level_percent": {"O 2p": 55, "Pt 5d": 19, "Ag 4d": 17, "Cu 3d": 6, "the rest": 3}, "states_at_the_fermi_level_per_eV_per_atom_of_its_element": {"Ag 4d": 0.35, "Cu 3d": 0.12, "Pt 5d": 0.4, "O 2p": 0.28}}, "structure": {"cell": {"a": 5.61, "b": 6.224, "c": 9.767}, "sites": [["Ag", "4e", 0, 0.25, 0.67], ["Cu", "4c", 0.25, 0.25, 0.25], ["Pt", "4a", 0, 0, 0], ["O", "8h", 0, 0.0453, 0.2027], ["O", "8i", 0.2254, 0.25, 0.9934]], "relaxed_in": "r²SCAN+U (U = 3 eV on Cu)", "starting_structure": "a calculated one from the Alexandria database"}, "ground_state": {"method": "r²SCAN+U", "program": "our DFT code", "energy_above_hull_meV_per_atom": 25, "magnetic_order": "ferrimagnetic"}, "notes_on_the_results": {"notes": ["Within 1.5 eV of the Fermi level the density of states, per eV and atom and averaged over about 0.1 eV, is highest (1.01) at −1.15 eV. Unaveraged, it is under 0.002, as in a gap or a very light band, from about +0.53 to +1.13 eV.", "The remaining notes are on the crystal's structure and ground state.", "The electrons with a U may settle in several states, and this is the lowest that a search found in this cell.", "The crystal comes out as a metal with its U, which suits insulators: a U favours moments, and an order of charges or orbitals that would open a gap can be missed."]}, "run_times": {"this_property": ["Our DFT code, r²SCAN+U single point with density of states (14 atoms, 7×7×7 k-mesh, 14×14×14 k-mesh for the density of states, spin-polarised): 79 s on 16 vCPUs (AMD EPYC)."]}}